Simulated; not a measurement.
{"formula": "ZnC4N6", "space_group": "Pnma", "property": "core-level binding energy in X-ray photoemission", "of": {"line": "N 1s"}, "method": {"name": "HSE06 without the valence electrons' spin–orbit coupling, with a core electron taken out of one atom in a supercell of 88 atoms, and the valence electrons relaxed (ΔSCF)", "program": "dft", "known_error": "In our tests without moments, this calculation in HSE06 missed 25 measured lines of B to Ti by 0.45 eV on average, mostly on the low side."}, "notes": ["The hole leaves the supercell charged. The DFT code adds 0.67 eV for its periodic images, with the electrons' permittivity of 2.1 to 3.1 that it gives in r²SCAN.", "Counted from the valence band's top, an energy tells as much of that top as of the atom's charge, and a spectrum that is counted from the Fermi level would lie higher.", "The sites of N are numbered as the structure lists them, and a value without a site is the mean over its atoms.", "The energies are the calculation's own, with no measured line to set their scale. In the supercell, the DFT code's search for a lower state of the electrons was off. Satellites, vibrations and surfaces are left out.", "The remaining notes are on the crystal's structure and ground state.", "The gap in r²SCAN+rVV10 is typically 20 to 30% too narrow, by our tests."], "structure": {"cell": {"a": 7.659, "b": 7.6, "c": 11.332}, "sites": [["Zn", "4c", 0.2163, 0.25, 0.1558], ["C", "4c", 0.0643, 0.25, 0.478], ["C", "4c", 0.3627, 0.25, 0.4724], ["C", "8d", 0.2258, 0.1007, 0.7755], ["N", "4c", 0.0042, 0.25, 0.0649], ["N", "4c", 0.1612, 0.25, 0.8039], ["N", "4c", 0.2155, 0.25, 0.5259], ["N", "4c", 0.4188, 0.25, 0.0525], ["N", "8d", 0.2261, 0.0425, 0.2569]], "relaxed_in": "r²SCAN+rVV10", "starting_structure": "a measured one from the Crystallography Open Database"}, "values": {"binding_energy_from_the_valence_band_top_eV": 396.31, "binding_energy_from_the_valence_band_top_by_site_eV": {"N1": 395.86, "N2": 397.15, "N3": 397.14, "N4": 395.88, "N5": 395.93}, "counted_from": "the valence band's top"}, "ground_state": {"method": "r²SCAN+rVV10", "program": "dft", "energy_above_hull_meV_per_atom": 293, "magnetic_order": "none"}, "notes_on_the_results": {"notes": ["The same calculation in plain r²SCAN gives a mean of 397.41 eV. Part of that difference is the core's own, and alike in all of the element's crystals."]}, "run_times": {"this_property": ["HSE06 single point (44 atoms, 8 k-points): 5.1 min on 16 vCPUs (Intel Xeon).", "r²SCAN DFPT permittivity and Born charges with their ground state (44 atoms, 18 k-points, 32-point k-mesh for the field's response in a reduced basis): 4.0 min on 16 vCPUs (AMD EPYC).", "pydefect, image-charge correction: 2 s on 4 vCPUs (Intel Xeon).", "HSE06 ΔSCF core-level binding energy from a ground state and a spin-polarised core-hole run, 5 runs (88 atoms, 4 k-points): 14 to 30 min each on 32 vCPUs, summing to 1.7 h.", "r²SCAN+rVV10 single point (44 atoms, 8 k-points): 34 s on 4 vCPUs (Intel Xeon).", "r²SCAN single point (44 atoms, 8 k-points): 27 s on 4 vCPUs (Intel Xeon).", "r²SCAN ΔSCF core-level binding energy from a ground state and a spin-polarised core-hole run, 5 runs (88 atoms, 4 k-points): 45 s to 2.5 min each on 16 vCPUs (AMD EPYC), summing to 6.9 min.", "Together these used 59 vCPU-hours."]}}